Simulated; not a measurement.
{"formula": "YNi2Si2", "space_group": "I4/mmm", "property": "surface energy and work function", "of": {"face": "(1 0 1)", "termination": "half a plane of Y, with Ni at 0.91 Å beneath it as cut"}, "method": {"name": "r²SCAN on a slab", "program": "dft", "known_error": "In our r²SCAN tests, work functions were 0.2 eV too low on average and up to 0.7 (37 faces of 16 crystals), and five elements' mean surface energies within 21% of measurement; compounds' are untested."}, "notes": ["The slab has no spin, so any moment that Ni would take up at the face is left out.", "The surface stress is rough: in our test on one face of a metal, it went from 0.8 to 1.9 N/m with the mesh and the thickness.", "The cut leaves half of one plane on each side, and a face that ends in a whole plane can have very different values.", "The cut breaks 19.7 Y–Ni (3.09 Å), 19.7 Y–Si (3.04 Å), 9.9 Ni–Ni (2.79 Å) and 9.9 Ni–Si (2.29 Å) bonds per nm², for the two new faces together.", "The slab is bare and stoichiometric. A learned potential (PET-OMat) chose its cut and starting positions, from which r²SCAN relaxed it. A reconstruction may have been missed, and no other thickness was tried."], "values": {"surface_energy_J_per_m2": 1.97, "work_function_eV": 3.34, "tensile_surface_stress_averaged_over_directions_N_per_m": 0.8, "outer_atoms_move_out_from_slab_middle_A": {"Y": -0.25}}, "structure": {"cell": {"a": 3.946, "c": 9.499}, "sites": [["Y", "2a", 0, 0, 0], ["Ni", "4d", 0, 0.5, 0.25], ["Si", "4e", 0, 0, 0.3719]], "relaxed_in": "r²SCAN", "starting_structure": "a measured one from the Crystallography Open Database", "slab": {"atoms": 40, "thickness_A": 14.6, "surface_cell": {"a": 3.95, "b": 10.29, "gamma": 90.0}}}, "ground_state": {"method": "r²SCAN", "program": "dft", "energy_above_hull_meV_per_atom": 0, "magnetic_order": "none"}, "notes_on_the_results": {"notes": ["Another cut of this face gives 1.98 J/m², as the mean of its two sides."]}, "run_times": {"this_property": ["The learned potential PET-OMat, first guess at the structure, which DFT may not use (5 atoms): 10 s on 4 vCPUs (Intel Xeon).", "The learned potential PET-OMat, screening and relaxations of candidate slabs, 3 runs (at most 112 atoms): from 29 s (1 face) to 2.1 min (13 faces) on 16 vCPUs (AMD EPYC), summing to 3.2 min.", "r²SCAN relaxation in a fixed cell, 2 runs (cell with vacuum): 22 s (15 atoms, 100 k-points, 5 steps) and 3.0 min (30 atoms, 50 k-points, 4 steps) on 4 vCPUs.", "r²SCAN relaxation in a fixed cell, 2 runs (cell with vacuum): 34 s (20 atoms, 100 k-points, 4 steps) and 52 s (40 atoms, 40 k-points, 5 steps) on 16 vCPUs (AMD EPYC).", "r²SCAN single point, 5 runs: from 9 s (5 atoms, 14×14×14 k-mesh) to 3.1 min (30 atoms, 98 k-points, cell with vacuum) on 4 vCPUs, summing to 6.5 min.", "r²SCAN single point, 3 runs: from 28 s (10 atoms, 1,512 k-points) to 56 s (40 atoms, 84 k-points, cell with vacuum) on 16 vCPUs (AMD EPYC), summing to 2.2 min.", "Together these used 2.5 vCPU-hours.", "These runs were for 4 cuts of its faces together."]}}